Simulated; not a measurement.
{"formula": "Ge2Te2S", "space_group": "Cmc2_1", "property": "optical response and colour of a metal", "method": {"name": "r²SCAN+rVV10", "program": "dft", "known_error": "In our tests on 21 metals, its reflectance near 633 nm missed the measured one by 4 percentage points in the median, but by 19 to 28 in copper, TiN and AuAl₂, and in an earlier test by 38 in VN."}, "notes": ["The spectrum is that of independent particles, without local fields or spin–orbit coupling. The free electrons' damping isn't calculated, but taken as 0.1 eV. The transitions between bands are smeared by 0.1 eV, and their lifetimes, which would smooth peaks and dips, are left out.", "A reflectance is a flat surface's at normal incidence, and the colour is that of its mirror reflection in daylight. They and ε are means over polarisations. The film is free-standing and has that mean ε, and the sunlight is AM1.5G. The sphere is far smaller than the wavelength, and a value for a range is a mean over photon energy.", "The lowest plasmon is taken as the first energy at which ε₁ rises through zero with an ε₂ under 2, or under 5 if that zero is sharp. The strongest peak of energy loss can lie far higher. Over 8 eV ε₁ often grazes zero, so the plasmon can be many eV wide, and another zero could have counted. Its energy hasn't been tested against measurement."], "structure": {"cell": {"a": 3.871, "b": 22.882, "c": 5.78}, "sites": [["Ge", "4a", 0, 0.1069, 0], ["Ge", "4a", 0, 0.3098, 0.083], ["Te", "4a", 0, 0.2991, 0.6014], ["Te", "4a", 0, 0.485, 0.4793], ["S", "4a", 0, 0.1199, 0.5978]], "relaxed_in": "r²SCAN+rVV10", "starting_structure": "a calculated one from the Alexandria database"}, "values": {"unscreened_plasma_energy_of_free_electrons_eV": 3.1, "least_unscreened_plasma_energy_over_polarisations_eV": 1.85, "polarisation_of_plasmon_and_onset": "along a", "lowest_plasmon_eV": 18.02, "interband_onset_eV": null, "reflectance_percent": {"450 nm": 53, "550 nm": 45, "633 nm": 45, "650 nm": 45}, "permittivity_at_633_nm": {"ε1": 7.7, "ε2": 15}, "interband_ε2": {"0.5 eV": 76, "0.75 eV": 36, "1 eV": 27, "1.25 eV": 15, "1.5 eV": 10, "2 eV": 15, "3 eV": 20, "5 eV": 6.8}, "colour_CIELAB": {"L*": 74, "a*": 1, "b*": -7, "C*": 7}, "sunlight_absorbed_by_an_opaque_piece_percent": 48, "daylight_through_a_10_nm_film_percent": 28, "width_of_hyperbolic_range_eV": 0.0, "absorption_of_a_small_sphere_in_water_um2_per_um3": {"400 to 700 nm": 11, "700 to 1350 nm": 7.3}, "mean_interband_ε2_from_800_to_2500_nm": 29}, "ground_state": {"method": "r²SCAN+rVV10", "program": "dft", "energy_above_hull_meV_per_atom": 102, "magnetic_order": "none"}, "notes_on_the_results": {"notes": ["The free electrons' plasma energy is 3.10 eV (3.8 along a, 1.8 along b and 3.3 along c). The plasmon is given for light polarised along a, where the crystal conducts best. That polarisation's ε₁ first rises through zero at 1.48 eV, but with an ε₂ of 7.2 that is too damped to count as a plasmon. The lowest zero that is sharp, or has little loss, is the plasmon at 18.02 eV.", "Up to 8 eV, the mean ε₂ of the transitions between bands has a local peak of 21 at 2.7 eV. For light polarised along a, the ε₂ of the transitions between bands is already over 1 at 0.3 eV, the lowest energy that is looked at, so no onset is given. A clear window, in which it stays under 1 just above the plasmon, is looked for only where the plasmon lies under 5 eV.", "At 633 nm, by axis, ε is 5.8 + 9.8i along a, 17 + 13i along b and 0.53 + 22i along c. Depending on the polarisation, it reflects 36% along a, 44% along b and 55% along c, a contrast of 19 points.", "Between 0.5 and 5 eV, a small sphere of it in water absorbs with its most prominent peak at 1.41 eV, where its cross-section for each volume is 12 μm² per μm³ and ε is −3.0 + 7.4i for the polarisation that absorbs most. By 5 eV that cross-section has risen further, to 74. The sphere's plasmon needs ε₁ near −3.5 and a small ε₂.", "From 2.43 eV to 3.64 eV, ε₁ is negative for one polarisation and positive for another, and that is the widest of several such stretches. But to count as hyperbolic it has to be larger in size than ε₂ in both, and no such range is 0.05 eV wide. Within that stretch it comes nearest at 2.89 eV, where ε is 3.6 + 18i along a, 7.1 + 30i along b and −3.3 + 15i along c."]}, "run_times": {"this_property": ["r²SCAN+rVV10 single point with independent-particle optics (10 atoms, 336 k-points, 71 empty bands): 15 min on 16 vCPUs (AMD EPYC)."]}}